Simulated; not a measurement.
{"step": "Hf(N(CH3)2)3(NH)* → Hf(N(CH3)2)3* + NH*", "face": "HfN(100)", "about": "Part of a network of reactions for the thermal atomic layer deposition of HfN on itself. The slab was cut from the crystal at rev-vdW-DF2's lattice (a = 4.529 Å), and is 6.9 Å thick, with its lowest 50% of atoms held and Hf and N outermost. In rev-vdW-DF2 it had the lowest surface energy of 6 endings with the film's own formula, of 6 low-index faces that aren't polar, each in its smallest cell. In rev-vdW-DF2's tests of this slab with Cl, CO and an adatom, a finer k-mesh than the energies' moved an energy of adsorption by up to 0.02 eV (1.1%), a wider cell (where the site was the same) by 0.01 eV (0.6%), and more held layers by 0.07 eV (3.0%), where the percentages are of those energies' mean size. Its low work function can bring the program's warning of density in the vacuum, but 7.5 Å more vacuum moved the energies of NH₃, NH₂ and Br by at most 0.001 eV (0.1% of their binding). Vibrations are taken on a rigid slab, so by the reduced mass the stretch of a bond to one of its N, other than H's, can be a quarter or more too low.", "method": "Plane-wave PAW DFT in our DFT code. rev-vdW-DF2 made the structures and vibrations, from starts that learned potentials proposed, and r²SCAN+rVV10, optB88-vdW and RPBE are single points on those structures. optB88-vdW is close kin to rev-vdW-DF2, so their agreement shows little, and RPBE has no dispersion, so it binds large fragments too weakly. A star marks what is adsorbed. Each fragment is alone in its cell on a clean face, where a film that grows is crowded and rough. Energies are electronic, with no zero-point energy unless they say so. The slab is Hf60N60, with its lowest 60 atoms held, in a cell of 1.54 nm² by 27.5 Å, with a dipole correction. Its k-mesh is 2×2 shifted for structures and 3×3 shifted for energies, which are extrapolated from a Gaussian smearing of 0.2 eV. Each energy had a search for lower electronic states. rev-vdW-DF2's also tested for a magnet, and the other methods have spin only where it found one. Wavenumbers are with the slab held still, so by the reduced mass the stretch of a bond to one of its atoms is too low, by up to about half where that atom is much the lighter. Reactants and products are each at their lowest found, and apart, from runs that aren't among those timed here. Atoms count as bonded within 1.22 times the sum of their covalent radii plus 0.1 Å, and hollows of different stacking aren't told apart.", "search": "The learned potential PET-MAD began 18 scans and 40 guesses with the bonds half made, and refined the lowest, which it also tried at 24 other places. Another learned potential climbed from 32 copies of the lowest tops. DFT tried 3 of the lowest paths, and a lower one may exist. Moves between sites and conformers are taken to be faster than the step. One calculator jumped between all these structures, which is the likely cause of any warning on its trajectory's energy.", "known_errors": ["Against 15 barriers of small molecules on Ru, Rh, Ir and NiAl, derived from measurements (three are those of functionals that match molecular beams, one of them RPBE), the mean absolute error was 0.41 eV (46% of the mean size) in rev-vdW-DF2, 0.50 (55%) in r²SCAN+rVV10, 0.35 (39%) in optB88-vdW and 0.16 (18%) in RPBE. On average rev-vdW-DF2 put the 7 from the gas 0.56 eV (77%) too low, the 5 splittings on the surface 0.29 eV (31%) too low and the 3 recombinations 0.28 eV (22%) too high. In rev-vdW-DF2, 29 differences between them of over 0.2 eV (0.87 on average) were 58% off, and 86% had the right sign. So rev-vdW-DF2 missed our pass mark (0.2 eV and 25%, with differences under 50% off and 85% right in sign). RPBE met it. Trends between faces are barely tested. No measured case had a halogen, a precursor or a large ligand, or was on Mo or a silicide.", "In all 26 whole reactions that were checked against tabulated enthalpies (of metal halides, carbonyls and RuO₄), all four methods put the way from the gaseous precursor to the film too far uphill, by a mean 1.6 to 1.9 eV a molecule (47% to 57% of the mean size). Their spread doesn't show this error, and how it's shared among the steps is unknown.", "A random 162 steps were searched again on PET-MAD alone, about three times as hard and from another seed. In rev-vdW-DF2 its top was over 0.1 eV lower (about 14% of a typical barrier) in 24, and that much higher in 11. Only 10 of the lower ones were converged saddles that lead to the products, and those were at most 0.5 eV lower.", "As a test of the program alone, VASP made r²SCAN+rVV10 single points on the same structures for 1099 steps of smaller fragments without spin. Its barriers differed from our DFT code's by a mean 0.004 eV (0.6% of their mean size), and by at most 0.03."], "outcome": "The top is a saddle that was converged on DFT's forces, with a negative curvature along its mode. DFT relaxations from its two sides gave the structures before and after it. Those could stop at 0.05 eV/Å, so either may be a shelf and no true minimum.", "top_above_the_reactants_eV": {"rev-vdW-DF2": 2.12, "r²SCAN+rVV10": 2.17, "optB88-vdW": 2.09, "RPBE": 2.19, "range": "0.10 eV, 5% of their mean size (0.08 eV without RPBE)"}, "reaction_energy_eV": {"rev-vdW-DF2": 1.92, "r²SCAN+rVV10": 1.89, "optB88-vdW": 1.84, "RPBE": 1.67, "range": "0.25 eV, 14% of their mean size (0.08 eV without RPBE)", "signs": "agree"}, "rates": {"about": "By transition-state theory, at kT/h over the highest in free energy of the top and the two sides, with no tunnelling, diffusion or count of equivalent paths. Where two fragments meet, a constant is per site, and is to be multiplied by both coverages. The adsorbate's atoms vibrate harmonically on a rigid slab, with imaginary modes and those under 50 cm⁻¹ raised to that, which understates the entropy of what is loosely bound.", "°C": [200, 300, 400], "forward": {"rev-vdW-DF2_zero_point_change_to_the_top_eV": -0.03, "rev-vdW-DF2_prefactor_over_the_top_at_300_°C_per_s": "2.5e+12", "log10_rate_constant_per_s": {"rev-vdW-DF2": [-9.9, -6.0, -3.3], "r²SCAN+rVV10": [-10.4, -6.4, -3.6], "optB88-vdW": [-9.5, -5.7, -3.0], "RPBE": [-10.6, -6.6, -3.8], "range": [1.1, 0.9, 0.8], "range_without_RPBE": [0.9, 0.7, 0.6]}}, "backward": {"rev-vdW-DF2_zero_point_change_to_the_top_eV": 0.0, "rev-vdW-DF2_prefactor_over_the_top_at_300_°C_per_s": "9.6e+11", "log10_rate_constant_per_s": {"rev-vdW-DF2": [9.9, 10.2, 10.5], "r²SCAN+rVV10": [9.1, 9.6, 9.9], "optB88-vdW": [9.4, 9.8, 10.1], "RPBE": [6.5, 7.4, 8.1], "range": [3.4, 2.8, 2.4], "range_without_RPBE": [0.8, 0.6, 0.6]}}}, "in_rev-vdW-DF2": {"apart": {"Hf(N(CH3)2)3(NH)*": "Hf to 4 Hf and 1 N; N to 1 Hf (×3)", "Hf(N(CH3)2)3*": "Hf to 4 Hf and 1 N; N to 1 Hf (×2)", "NH*": "N to 1 Hf"}, "along_the_path": {"before": {"eV_against_the_top_on_the_structures_mesh": -2.1, "parting_Hf1–N29_Å": 2.03, "bonded": "Hf to 4 Hf and 1 N; N to 1 Hf (×3)"}, "top": {"eV_against_the_top_on_the_structures_mesh": 0.0, "parting_Hf1–N29_Å": 3.54, "bonded": "Hf to 4 Hf and 1 N; N to 1 Hf (×2); N to 2 Hf"}, "after": {"eV_against_the_top_on_the_structures_mesh": -0.13, "parting_Hf1–N29_Å": 4.08, "bonded": "Hf to 4 Hf and 1 N; N to 1 Hf (×2); N to 2 Hf"}}, "at_the_top": {"bonds_to_the_slab_Å": {"Hf1–N(s)": [2.24], "Hf1–Hf(s)": [3.05, 3.19, 3.27, 3.46], "N6–Hf(s)": [2.32], "N15–Hf(s)": [2.31], "N29–Hf(s)": [2.02, 2.59]}, "own_bonds_Å": {"Hf1–N6": 2.28, "C2–N6": 1.47, "N6–C7": 1.48, "Hf1–N15": 2.27, "C11–N15": 1.47, "N15–C16": 1.47, "Hf1–C20": 2.72, "Hf1–N24": 2.03, "C20–N24": 1.45, "N24–C25": 1.44}, "bader_charge_e": -1.39, "bader_charges_e": {"Hf1": 1.71, "C2": 0.32, "N6": -1.22, "C7": 0.29, "C11": 0.26, "N15": -1.22, "C16": 0.3, "C20": 0.31, "N24": -1.15, "C25": 0.37, "N29": -1.37}, "work_function_eV": {"clean": 2.87, "with_it": 2.86}, "d_band_centre_of_the_bonded_atoms_when_clean_eV": 1.44, "largest_move_of_a_slab_atom_Å": 0.25, "wavenumbers_cm-1": "173i 49 63 70 75 91 98 115 122 155 167 181 182 190 211 225 238 250 256 273 282 288 290 296 301 307 315 392 403 453 472 481 497 575 681 889 892 898 1025 1029 1046 1056 1064 1067 1092 1095 1112 1113 1116 1163 1198 1205 1243 1363 1373 1376 1386 1389 1397 1408 1409 1412 1421 1425 1432 1434 1441 1443 1446 1453 1469 2737 2747 2753 2775 2826 2831 2849 2852 2869 2873 2883 2888 2894 2942 2960 2991 2994 3003 3336", "structure_Å": "Hf1 0.00 0.00 2.26; C2 0.17 -3.15 2.95; H3 -0.15 -4.20 2.72; H4 0.18 -3.06 4.06; H5 1.20 -3.04 2.59; N6 -0.72 -2.16 2.34; C7 -2.04 -2.29 2.98; H8 -1.98 -2.17 4.08; H9 -2.73 -1.52 2.59; H10 -2.48 -3.29 2.78; C11 2.77 1.77 2.84; H12 3.34 2.67 2.52; H13 2.75 1.81 3.95; H14 3.29 0.84 2.54; N15 1.41 1.78 2.29; C16 0.72 2.97 2.82; H17 1.23 3.91 2.48; H18 -0.33 3.00 2.49; H19 0.75 2.99 3.93; C20 -0.45 0.33 4.93; H21 0.52 -0.15 4.64; H22 -0.96 -0.40 5.59; H23 -0.18 1.22 5.53; N24 -1.22 0.66 3.75; C25 -2.48 1.29 4.05; H26 -2.35 2.24 4.60; H27 -3.13 0.64 4.67; H28 -3.01 1.51 3.11; N29 3.32 -1.14 1.79; H30 3.60 -1.84 2.50; Hf(s) -1.78 0.94 -0.02; Hf(s) 1.40 1.73 -0.03; Hf(s) -0.93 -2.21 0.03; Hf(s) 2.27 -1.45 0.10; N(s) 0.28 -0.27 0.06; Hf(s) 5.18 -0.67 0.04"}}, "notes": ["Whatever has over nine atoms other than H is in a wider cell than the rest. Each energy is taken against its own cell's clean slab."], "run_times": ["a search for a fragment's poses with the learned potential PET-MAD (150 atoms): 1,270 s on 16 vCPUs (Intel Xeon).", "a search for a step's saddles with the learned potential PET-MAD (150 atoms): 2,610 s on 16 vCPUs (AMD EPYC).", "rev-vdW-DF2 search for a saddle and its ends in our DFT code, with the learned potential PET-MAD choosing the steps (150 atoms): 4,120 s on 16 vCPUs (AMD EPYC).", "rev-vdW-DF2 relaxation of a slab in our DFT code (120 atoms): 125 s on 16 vCPUs (AMD EPYC).", "a run of our DFT code that needed more memory, 2 runs (120 to 150 atoms): 345 to 435 s each on 16 vCPUs (AMD EPYC, Intel Xeon).", "rev-vdW-DF2 single point on a slab in our DFT code, with a search for lower electronic states, 2 runs (120 to 150 atoms): 730 to 1,102 s each on 32 vCPUs (Intel Xeon).", "r²SCAN+rVV10 single point on a slab in our DFT code, with a search for lower electronic states, 2 runs (120 to 150 atoms): 994 to 1,171 s each on 16 vCPUs (Intel Xeon).", "optB88-vdW single point on a slab in our DFT code, with a search for lower electronic states, 2 runs (120 to 150 atoms): 323 to 330 s each on 16 vCPUs (AMD EPYC, Intel Xeon).", "RPBE single point on a slab in our DFT code, with a search for lower electronic states, 2 runs (120 to 150 atoms): 226 to 318 s each on 16 vCPUs (Intel Xeon).", "rev-vdW-DF2 single point on a slab in our DFT code, with a search for lower electronic states (120 atoms): 122 s on 16 vCPUs (AMD EPYC).", "searches for saddles and their ends with a learned potential, and not DFT (150 atoms): 29 s on one shared H100.", "rev-vdW-DF2 force constants of an adsorbate by finite differences in our DFT code, 5 runs (150 atoms): 1,598 to 3,038 s each on 16 vCPUs (AMD EPYC, Intel Xeon)."]}